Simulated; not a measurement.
{"formula": "BaSr(SO4)2", "space_group": "P-3m1", "property": "refractive index and optical absorption", "method": {"name": "r²SCAN by independent particles, moved to HSE06's gap, without excitons, local fields, phonons or spin–orbit coupling", "program": "dft", "known_error": "In our tests on 54 crystals with direct gaps over 1.2 eV, it missed the refractive index measured below the gap by 3% on average, while Abbe numbers were about a quarter too high, and absorption near the edge was often only half the measured."}, "notes": ["The onsets share the error of HSE06's gap. In our tests on 19 crystals other than halides to which it gave over 6 eV, HSE06 missed the measured gap, mostly an edge of absorption, by 0.65 eV on average, and was usually too narrow.", "The remaining notes are on the crystal's structure and ground state.", "The gap in r²SCAN is typically 20 to 30% too narrow, by our tests."], "values": {"refractive_index_at_long_wavelengths": 1.55, "electronic_permittivity": 2.41, "refractive_index_at_589_nm": 1.56, "refractive_index_at_589_nm_by_polarisation": {"across c": 1.56, "along c": 1.58}, "birefringence_at_long_wavelengths": 0.02, "birefringence_at_589_nm": 0.021, "abbe_number": 77, "onset_of_direct_absorption_at_1_per_μm_eV": 7.98, "onset_above_band_gap_eV": 1.2, "onset_of_direct_absorption_at_10_per_μm_eV": 8.8, "direct_absorption_at_589_nm_per_μm": 0, "efficiency_of_an_ideal_solar_cell_0.5_μm_thick_by_direct_absorption_percent": 0.0}, "structure": {"cell": {"a": 5.41, "c": 8.032}, "sites": [["Ba", "1a", 0, 0, 0], ["Sr", "1b", 0, 0, 0.5], ["S", "2d", "1/3", "2/3", 0.2185], ["O", "2d", "1/3", "2/3", 0.035], ["O", "6i", 0.1845, 0.8155, 0.2806]], "relaxed_in": "r²SCAN", "starting_structure": "a calculated one from the Alexandria database"}, "ground_state": {"method": "r²SCAN", "program": "dft", "energy_above_hull_meV_per_atom": 62, "magnetic_order": "none"}, "notes_on_the_results": {"notes": ["Every transition is moved up by 1.14 eV, which makes the least direct gap 6.78 eV, as in HSE06. That is also its band gap.", "The transition across r²SCAN's least direct gap, at Γ, is forbidden or nearly so: its Kane energy 2|p|²/m is under 0.01 eV. The first transition at that point whose mean Kane energy is 1 eV or more lies 1.49 eV higher.", "Direct absorption that is under 1 per μm, but can still matter in a thick piece, begins at the least direct gap of 6.78 eV.", "Some polarisation reaches 1 per μm at 7.27 eV, and at 8.10 eV all of them do, a spread of 0.83 eV. By axis, it is first reached at 7.27 eV across c and 8.10 eV along c. In between, the strongest absorption falls back to 1.0 per μm, at 7.82 eV.", "Up to 14 eV, the mean ε₂, smoothed by 0.1 eV, has peaks of 1.7 at 9.1 eV and 3.5 at 11.5 eV."]}, "run_times": {"this_property": ["HSE06 single point with band energies (12 atoms, 36 k-points, bands at 3 k-points): 12 s on 16 vCPUs (AMD EPYC).", "r²SCAN single point with independent-particle optics (12 atoms, 100 k-points, 95 bands, k·p interpolation between the k-points): 35 s on 4 vCPUs (AMD EPYC).", "r²SCAN single point with independent-particle optics (12 atoms, 100 k-points, 1 k-point for the optics, 38 empty bands): 10 s on 4 vCPUs (AMD EPYC).", "Together these used 6.2 vCPU-minutes."]}}